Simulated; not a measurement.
{"material": "amorphous Zr₅₄Si₄₆ oxynitride with 13% N", "family": "amorphous high-κ oxides", "design": {"base": "Zr", "second": "Si", "second_percent": 46, "third": null, "third_percent": 0, "fourth": null, "fourth_percent": 0, "nitrogen": 13}, "nominal_atomic_percent": {"N": 8.48, "O": 56.77, "Si": 15.98, "Zr": 18.76}, "method": "One cell of this glass, which learned potentials quenched from the melt and DFT then relaxed. One cell's values scatter about the glass's. Springs kept the hot anions from pairing. So fast a quench leaves more disorder than a real glass has, and the composition may really crystallise or unmix. VASP then calculated the cells in r²SCAN+rVV10 at one k-point, without spin. A cell counts as relaxed if no force is over 0.15 eV/Å. A learned potential proposes how the ions follow a strain or a field, and directions in which it slides are pinned. That can leave one cell's modulus a fifth too high. The moduli are Voigt's averages, an upper bound. Neighbours are counted within 1.32 times the cation's usual distance to its three nearest anions, and their means are over the cations. The mean bond length averages each kind of bond's median. The formation energy is from the elements' crystals and molecules, whose runs had their own cutoff and k-meshes, with no correction. The electrons' responses are plain r²SCAN's. The spectrum is of independent electrons on a finer mesh, with the empty bands raised by HSE06's shift. Tauc's line is fitted where α is 30,000 to 200,000 per cm, and no gap is given where it ends well below the cells' lowest transitions. The index is at 633 nm, from ε∞ in a finite field, with that spectrum's dispersion.", "check_against_measurements": {"summary": "Against measurements on dense films and bulk glasses of oxides and oxynitrides, this method's mean error, and its root-mean-square error in a change, were: density 1% low and 5% (45 cases); Young's modulus 18% low and 21% (29 cases); index 1% high and 3% (34 cases); dielectric constant κ 3% low and 37% (76 cases); Tauc gap 13% low and 23% (31 cases, and 1 with no value). Over amorphous materials of all sorts, they were 1% high and 2% for 50 bond lengths, and 1% high and 13% for 53 coordination numbers. No formation energy or thermal conductivity was compared.", "properties": {"density": {"bar": "met", "least_change_taken_as_resolved": "12%"}, "Young's modulus": {"bar": "missed, with an error in a change of 21% (23% among films), against a bar of 11% and 64% for predicting no change", "least_change_taken_as_resolved": "26%"}, "refractive index": {"bar": "missed, with an error in a change of 4.1% among films, against a bar of 3.5% and 19% for predicting no change", "least_change_taken_as_resolved": "7%"}, "dielectric constant κ": {"bar": "missed, with an error in a change of 37% (45% among films), against a bar of 15% and 90% for predicting no change", "least_change_taken_as_resolved": "57%"}, "Tauc gap": {"bar": "missed, with an error in a change of 23%, against a bar of 9% and 39% for predicting no change", "least_change_taken_as_resolved": "26%"}, "mean bond length": {"bar": "missed, with an error in a change of 2.7% among films, against a bar of 2% and 22% for predicting no change", "least_change_taken_as_resolved": "4%"}, "mean coordination number": {"bar": "missed, with an error in a change of 13% (15% among films), against a bar of 10% and 69% for predicting no change", "least_change_taken_as_resolved": "17%"}}}, "known_limit": "In the comparison with measurements, five of nine films with much La or Zr had a calculated κ of 1.6 to 1.8 times the measured one, though two of LaLuO₃ had a third too little. So a rise in κ that comes from adding either may not be real.", "atoms_in_the_cell": {"N": 8, "O": 54, "Si": 15, "Zr": 18}, "density_g_per_cm3": 4.083, "youngs_modulus_gpa": 109.632, "mean_coordination": 5.121, "mean_bond_length_angstrom": 1.977, "formation_energy_ev_per_atom": -3.033, "static_dielectric_constant": 12.315, "refractive_index": 1.946, "tauc_gap_ev": 4.729, "bulk_modulus_gpa": 79.031, "shear_modulus_gpa": 43.203, "electronic_dielectric_constant": 3.666, "hse06_gap_between_levels_at_gamma_ev": 4.551, "failures": [], "structure_from_the_learned_potential": {"cubic_cell_side_angstrom": 10.747, "positions_angstrom": {"N": [[10.101, 6.696, 4.205], [5.64, 9.756, 4.994], [5.119, 8.042, 0.146], [1.464, 8.242, 3.485], [0.995, 8.918, 7.415], [10.197, 7.955, 9.493], [3.66, 8.416, 6.831], [4.682, 7.64, 3.759]], "O": [[8.661, 5.497, 2.098], [6.899, 3.53, 2.121], [9.966, 8.73, 1.683], [7.83, 8.205, 10.316], [6.157, 6.024, 2.453], [10.037, 2.322, 3.208], [4.779, 10.746, 10.64], [0.379, 6.561, 1.218], [1.504, 1.918, 10.322], [7.109, 5.679, 0.162], [3.669, 5.144, 2.401], [2.62, 7.111, 0.784], [4.089, 4.534, 6.98], [7.073, 1.234, 8.87], [5.38, 6.686, 7.484], [6.935, 6.519, 5.577], [0.717, 0.918, 6.55], [3.285, 9.688, 1.482], [10.188, 10.543, 4.377], [0.036, 3.959, 1.386], [2.828, 8.703, 9.495], [1.141, 0.163, 1.45], [7.925, 3.288, 10.101], [3.889, 2.162, 9.744], [2.237, 2.761, 1.966], [4.151, 6.276, 9.431], [2.167, 6.699, 5.437], [9.1, 1.713, 5.678], [4.922, 4.813, 4.447], [2.995, 0.095, 8.059], [7.038, 3.266, 6.126], [7.966, 0.724, 3.474], [2.599, 2.761, 4.907], [2.387, 4.358, 10.273], [7.507, 8.372, 3.435], [3.237, 0.035, 5.003], [5.755, 9.588, 8.214], [9.452, 5.31, 9.697], [9.49, 1.33, 10.578], [10.308, 6.485, 7.244], [7.124, 1.079, 0.669], [9.217, 4.349, 5.197], [9.147, 3.478, 7.725], [7.726, 7.767, 7.915], [5.752, 9.852, 2.249], [8.993, 10.064, 8.273], [2.087, 3.034, 7.948], [5.237, 1.717, 4.202], [4.502, 1.825, 1.907], [1.698, 6.497, 8.558], [1.26, 5.233, 3.438], [4.802, 1.218, 6.681], [9.1, 8.653, 5.746], [7.161, 5.094, 8.271]], "Si": [[2.473, 2.965, 9.484], [1.079, 6.716, 4.2], [5.965, 8.833, 3.564], [4.831, 0.508, 5.204], [3.615, 7.508, 10.326], [0.437, 7.442, 8.218], [7.143, 5.058, 1.666], [4.804, 5.98, 3.296], [2.619, 9.271, 7.942], [7.946, 1.667, 10.168], [8.712, 8.638, 8.978], [8.632, 3.181, 6.219], [4.84, 9.478, 0.92], [8.429, 4.309, 8.958], [9.345, 1.173, 4.149]], "Zr": [[5.985, 8.435, 6.683], [6.488, 1.583, 2.402], [6.293, 6.864, 9.483], [9.453, 8.712, 3.602], [3.058, 1.026, 0.791], [10.059, 4.586, 3.248], [10.227, 10.171, 6.69], [5.177, 0.694, 8.688], [8.917, 6.619, 5.929], [3.272, 6.259, 7.386], [3.16, 8.677, 4.824], [5.933, 4.894, 6.385], [1.286, 8.665, 1.507], [9.368, 6.766, 0.294], [3.69, 3.152, 3.396], [0.112, 1.899, 1.124], [2.473, 1.66, 6.573], [1.855, 5.086, 1.256]]}}, "structure_relaxed_by_dft": {"cubic_cell_side_angstrom": 10.732, "positions_angstrom": {"N": [[10.065, 6.693, 4.184], [5.638, 9.747, 4.993], [5.109, 8.035, 0.158], [1.468, 8.237, 3.486], [0.99, 8.901, 7.402], [10.173, 7.939, 9.473], [3.657, 8.4, 6.824], [4.663, 7.638, 3.761]], "O": [[8.639, 5.476, 2.071], [6.897, 3.489, 2.131], [9.939, 8.749, 1.681], [7.799, 8.182, 10.286], [6.164, 5.994, 2.488], [9.99, 2.313, 3.182], [4.785, 0.016, 10.622], [0.363, 6.582, 1.239], [1.51, 1.943, 10.312], [7.02, 5.624, 0.155], [3.673, 5.152, 2.387], [2.594, 7.12, 0.776], [4.081, 4.48, 7.002], [7.081, 1.222, 8.839], [5.353, 6.643, 7.457], [6.913, 6.496, 5.565], [0.751, 0.918, 6.529], [3.288, 9.694, 1.486], [10.213, 10.531, 4.348], [0.053, 3.972, 1.398], [2.823, 8.713, 9.481], [1.147, 0.18, 1.445], [7.901, 3.265, 10.096], [3.884, 2.174, 9.691], [2.237, 2.765, 1.971], [4.148, 6.286, 9.41], [2.142, 6.706, 5.45], [9.114, 1.697, 5.679], [4.88, 4.819, 4.466], [2.997, 0.101, 8.037], [7.038, 3.235, 6.124], [7.941, 0.678, 3.508], [2.605, 2.764, 4.895], [2.416, 4.381, 10.275], [7.476, 8.337, 3.419], [3.236, 0.043, 5.019], [5.769, 9.552, 8.211], [9.431, 5.294, 9.724], [9.521, 1.326, 10.513], [10.296, 6.456, 7.231], [7.181, 1.017, 0.665], [9.222, 4.334, 5.207], [9.152, 3.445, 7.739], [7.722, 7.733, 7.881], [5.744, 9.862, 2.257], [8.984, 10.041, 8.244], [2.022, 3.076, 7.944], [5.224, 1.708, 4.178], [4.517, 1.852, 1.874], [1.698, 6.49, 8.57], [1.253, 5.24, 3.443], [4.81, 1.236, 6.674], [9.088, 8.652, 5.731], [7.17, 5.08, 8.243]], "Si": [[2.468, 2.997, 9.465], [1.055, 6.722, 4.208], [5.947, 8.826, 3.564], [4.836, 0.514, 5.202], [3.604, 7.513, 10.312], [0.432, 7.423, 8.205], [7.118, 5.022, 1.663], [4.794, 5.982, 3.302], [2.613, 9.262, 7.922], [7.966, 1.642, 10.136], [8.693, 8.617, 8.952], [8.637, 3.166, 6.225], [4.839, 9.477, 0.918], [8.426, 4.293, 8.958], [9.335, 1.158, 4.142]], "Zr": [[5.963, 8.397, 6.67], [6.483, 1.532, 2.38], [6.272, 6.84, 9.465], [9.411, 8.715, 3.596], [3.06, 1.045, 0.773], [10.034, 4.583, 3.243], [10.228, 10.171, 6.668], [5.184, 0.678, 8.671], [8.889, 6.612, 5.932], [3.242, 6.226, 7.366], [3.142, 8.692, 4.817], [5.92, 4.855, 6.38], [1.278, 8.691, 1.505], [9.35, 6.778, 0.31], [3.698, 3.154, 3.381], [0.117, 1.917, 1.121], [2.488, 1.7, 6.583], [1.858, 5.114, 1.266]]}}, "run_times": ["melt and quench on the learned potential PET-MAD-S 1.6 (with VASP's single points, to correct its pressure), 6 runs (95 to 106 atoms): 4,956 to 6,791 s each on 4 vCPUs (AMD EPYC).", "r²SCAN+rVV10 relaxation in VASP, 6 runs (95 to 106 atoms): 185 to 439 s each on 16 vCPUs (AMD EPYC, Intel Xeon).", "r²SCAN response to a field in VASP, 4 runs (95 to 98 atoms): 809 to 1,829 s each on 16 vCPUs (AMD EPYC, Intel Xeon).", "r²SCAN+rVV10 force constants in VASP, 4 runs (95 to 98 atoms): 314 to 504 s each on 16 vCPUs (AMD EPYC, Intel Xeon).", "r²SCAN+rVV10 elastic constants in VASP, 6 runs (95 to 106 atoms): 431 to 699 s each on 16 vCPUs (AMD EPYC, Intel Xeon).", "HSE06 levels in VASP, 4 runs (95 to 98 atoms): 116 to 235 s each on 16 vCPUs (AMD EPYC).", "r²SCAN optical spectrum in VASP, 4 runs (95 to 98 atoms): 285 to 632 s each on 16 vCPUs (AMD EPYC, Intel Xeon)."]}